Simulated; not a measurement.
{"formula": "Ba3SrNb2O9", "space_group": "P6_3/mmc", "property": "Bader charges", "method": {"name": "r²SCAN, with Bader's analysis of the density", "program": "our DFT code", "known_error": "In our tests on over 100 crystals, our DFT code's and VASP's mean charges of an element differed by 0.01 e in the median, and by about 0.3 e at most, in perchlorates, where our DFT code's match a calculation with all the electrons."}, "notes": ["Sites are numbered by element in the order of the structure's list, and are given only where an element's atoms differ by 0.05 e or more.", "A Bader charge is not an oxidation state: in a salt it's usually smaller, and in an alloy it also counts how the atoms share the space.", "Our own script averages the atoms' charges, and gives any maximum of the density on a bond between two like atoms of a non-metal or metalloid to those atoms.", "The remaining notes are on the crystal's structure and ground state.", "A real form can lie above another if it is made at high pressure or temperature. DFT can also misrank two forms, as r²SCAN puts rutile above anatase, and hcp Co above bcc.", "In a wide-gap oxide of Ti, V, Nb, Ta, Mo or W, the gap in r²SCAN is typically 0 to 15% below the measured edge of absorption, by our tests."], "structure": {"cell": {"a": 6.022, "c": 15.871}, "sites": [["Ba", "2b", 0, 0, 0.25], ["Ba", "4f", "1/3", "2/3", 0.1257], ["Sr", "2a", 0, 0, 0], ["Nb", "4f", "1/3", "2/3", 0.6559], ["O", "6h", 0.5167, 0.0334, 0.25], ["O", "12k", 0.1728, 0.3456, 0.6026]], "relaxed_in": "r²SCAN", "starting_structure": "a calculated one from the Materials Project"}, "values": {"mean_charges_e": {"Ba": 1.61, "Sr": 1.62, "Nb": 2.77, "O": -1.33}, "charges_of_unlike_sites_e": {"O1": -1.39, "O2": -1.3}, "mean_basin_volumes_Å3": {"Ba": 25.0, "Sr": 16.4, "Nb": 9.1, "O": 15.5}}, "ground_state": {"method": "r²SCAN", "program": "our DFT code", "energy_above_hull_meV_per_atom": 13, "magnetic_order": "none"}, "notes_on_the_results": {"notes": ["The remaining notes are on the crystal's structure and ground state.", "The crystal lies 13 meV per atom above another structure of this formula, a measured one (COD 2020161) in space group P6_3/m."]}, "run_times": {"this_property": ["Our DFT code, r²SCAN single point with Bader charges (30 atoms, 108 k-points): 29 s on 4 vCPUs (AMD EPYC)."]}}